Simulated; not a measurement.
{"formula": "Cs2FeCuH6", "space_group": "P-3m1", "property": "refractive index and optical absorption", "method": {"name": "r²SCAN by independent particles, moved to HSE06's gap, without excitons, local fields, phonons or spin–orbit coupling", "program": "dft", "known_error": "We have no test on magnets, and in our tests on 54 other crystals with direct gaps over 1.2 eV, it missed the refractive index measured below the gap by 3% on average."}, "notes": ["HSE06 can open a false gap in a magnetic chalcogenide, pnictide or intermetallic compound of V, Cr, Fe, Co or Ni that is really a metal, or make a real gap far too wide: in one of our tests three times the measured one.", "The onsets share the error of HSE06's gap. In our tests on 44 magnetic insulators of 3d metals, HSE06 missed the measured gap, mostly an edge of absorption, by 0.7 eV on average, and was usually too wide.", "The remaining notes are on the crystal's structure and ground state.", "r²SCAN can choose the wrong magnetic order, or give one to a crystal that really has none.", "r²SCAN puts the magnetic metals Cr, Fe and Co too low in energy beside many of their compounds, so this crystal's energy above the hull may be too high."], "caution": "Some of these results are doubtful; see the notes after them.", "values": {"refractive_index_at_long_wavelengths": 1.98, "electronic_permittivity": 3.91, "refractive_index_at_589_nm": 2.12, "refractive_index_at_589_nm_by_polarisation": {"across c": 1.89, "along c": 2.51}, "birefringence_at_long_wavelengths": 0.407, "birefringence_at_589_nm": 0.624, "abbe_number": null, "onset_of_direct_absorption_at_1_per_μm_eV": 2.79, "onset_above_band_gap_eV": 0.22, "onset_of_direct_absorption_at_10_per_μm_eV": 2.86, "direct_absorption_at_589_nm_per_μm": 0, "efficiency_of_an_ideal_solar_cell_0.5_μm_thick_by_direct_absorption_percent": 8.3}, "structure": {"cell": {"a": 6.203, "c": 4.741}, "sites": [["Cs", "2d", "1/3", "2/3", 0.2741], ["Fe", "1a", 0, 0, 0], ["Cu", "1b", 0, 0, 0.5], ["H", "6i", 0.1182, 0.8818, 0.7859]], "relaxed_in": "r²SCAN", "starting_structure": "a calculated one, made by putting other elements into a structure from the Materials Project or the Crystallography Open Database and relaxing it with the learned potential PET-OMat"}, "ground_state": {"method": "r²SCAN", "program": "dft", "energy_above_hull_meV_per_atom": 15, "magnetic_order": "antiferromagnetic"}, "notes_on_the_results": {"notes": ["Every transition is moved up by 1.55 eV, which makes the least direct gap 2.60 eV, as in HSE06. The band gap in HSE06 is 2.57 eV, and without phonons nothing is absorbed between the two.", "The transition across r²SCAN's least direct gap is forbidden or nearly so: its Kane energy 2|p|²/m is under 0.01 eV. No transition at that point up to 3.0 eV higher has a mean Kane energy of 1 eV.", "Some polarisation reaches 1 per μm at 2.61 eV, and at 2.99 eV all of them do, a spread of 0.37 eV. By axis, it is first reached at 2.96 eV across c and 2.78 eV along c. In between, the strongest absorption falls back to 0.79 per μm, at 2.76 eV.", "Up to 10 eV, the mean ε₂, smoothed by 0.1 eV, has 5 peaks, of which the lowest in energy and the most prominent are 2.2 at 3.0 eV, 4.6 at 3.8 eV, 2.6 at 6.0 eV and 3.8 at 7.3 eV.", "The mean index rises by 0.1920 from 656 to 486 nm, for an Abbe number of 5.8, which doesn't count, since the crystal absorbs at or near those wavelengths.", "Sunlight (AM1.5G) offers 5.4 mA/cm² above the band gap of 2.57 eV, of which a film 500 nm thick on a mirror, with no reflection at its front, absorbs 4.0. With only the radiative loss of a perfect absorber with that gap, a film's efficiency would be 8.3%. That is as uncertain as the absorption near the edge.", "The shift exceeds the gap that it corrects, so the strength of the absorption near the edge is uncertain. Where that absorption is strong, the index is uncertain too, even at long wavelengths. In a magnet one shift for all transitions is crude, and those within an ion's own shell, which colour many such crystals, are missing. Its magnetic order, with its orbitals, has less symmetry than the given structure, and so adds to any difference between polarisations. Domains, or warmth, would average that part out.", "The order of its spins splits polarisations that the given structure makes alike, so the spread of the onsets is unsure, and the birefringence may owe something to that order.", "The remaining notes are on the crystal's structure and ground state.", "In its magnetic order, a distortion strains the crystal by up to 0.4% and shifts atoms by up to 0.04 Å, which is averaged out in the structure that is given.", "Without a U, the gap in r²SCAN of a compound with moments on an open d shell can be several times too narrow."]}, "run_times": {"this_property": ["HSE06 single point with band energies (20 atoms, 30 k-points, bands at 6 k-points, spin-polarised): 46 s on 16 vCPUs (AMD EPYC).", "r²SCAN single point with independent-particle optics (20 atoms, 144 k-points, 135 bands, k·p interpolation between the k-points, spin-polarised): 61 s on 16 vCPUs (AMD EPYC).", "r²SCAN single point with independent-particle optics (20 atoms, 144 k-points, 1 k-point for the optics, 37 empty bands, spin-polarised): 26 s on 16 vCPUs (AMD EPYC).", "Together these used 35 vCPU-minutes."]}}